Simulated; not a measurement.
{"formula": "Ca2CrWO6", "space_group": "P-1", "property": "altermagnetism and spin splitting", "method": {"name": "r²SCAN+U (U = 1 eV on Cr and 3 eV on W)", "program": "dft", "known_error": "Its classing of a given order agreed with a second analysis for all 137 antiferromagnets in our tests, so it is as sure as the calculated order and structure."}, "notes": ["The values leave out spin–orbit coupling.", "The remaining notes are on the crystal's structure and ground state.", "The gap in r²SCAN+U may be too narrow, but a U on Mo or W can also open a gap in a crystal that is really a metal.", "The magnetic orders were compared without spin–orbit coupling, which is strong on W, and can change which is lowest.", "r²SCAN+U can choose the wrong magnetic order, or give one to a crystal that really has none."], "caution": "The crystal's structure or ground state is in some doubt; see the notes after the results.", "structure": {"cell": {"a": 5.406, "b": 5.42, "c": 5.432, "alpha": 119.19, "beta": 119.31, "gamma": 90.79}, "sites": [["Ca", "2i", 0.2609, 0.7632, 0.5059], ["Cr", "1a", 0, 0, 0], ["W", "1e", 0.5, 0.5, 0], ["O", "2i", 0.158, 0.6608, 0.9164], ["O", "2i", 0.297, 0.202, 0.4967], ["O", "2i", 0.3068, 0.2035, 0.0013]], "relaxed_in": "r²SCAN+U (U = 1 eV on Cr and 3 eV on W)", "starting_structure": "a calculated one from the Materials Project"}, "values": {"is_altermagnet": false, "largest_spin_moment_within_a_sphere_μB": 2.34}, "ground_state": {"method": "r²SCAN+U", "program": "dft", "energy_above_hull_meV_per_atom": 42, "magnetic_order": "antiferromagnetic"}, "notes_on_the_results": {"notes": ["In the calculated order, spins are parallel out to 3.80 Å, and opposed in all of the Cr–W pairs at 3.85 Å and in all at 3.90 Å. The real crystal's pattern can be another.", "It isn't an altermagnet, since a translation takes one spin's atoms to the other's, which makes the two spins' bands the same at every k-point. None of the orders that were searched is one.", "The remaining notes are on the crystal's structure and ground state.", "The crystal's relaxation moved far from the starting structure.", "The crystal's relaxation began in space group P1 with 10 atoms in the primitive cell, and ended within 0.03 Å of the higher symmetry of space group P-1.", "Another structure of this formula, one from the Materials Project in space group P2_1/c, lies 18 meV per atom below the crystal.", "The lowest calculated mixture of competing phases rests on the fitted energy of W, with which that metal's compounds are usually off by 0.1 eV for each of its atoms, and seldom by over 0.3. Alloys and other metal-rich compounds of W are left out in r²SCAN+U, and one of them might lower the mixture."]}}